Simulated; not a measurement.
{"formula": "La2MnAgC", "space_group": "P4/mmm", "property": "magnetocrystalline anisotropy and orbital moments", "method": {"name": "r²SCAN with spin–orbit coupling, in the projected form, by second variation, summed by tetrahedra", "program": "dft", "known_error": "On 20 ferromagnetic metals in our tests, given their measured structures and orders, it had the measured easy direction for 16 and the anisotropy constant within a factor of two for 10, but another order can reverse its sign. r²SCAN has no unique form for spins that can tilt. On 60 random magnets with small cells, in the DFT code but with smearing, older PAW data and coarser k-meshes, the spin–orbit part in its multicollinear form, which we trust less, differed from the projected form's by a median of 21%, and had the other sign for 6. In the projected form, second variation came within 10% of self-consistent runs for 56 of the 58 of those that had both."}, "notes": ["In the calculated order, spins are opposed in all of the Mn–Mn pairs at 3.95 Å and in none at 5.36 Å. The real crystal's pattern can be another.", "The anisotropy is for 0 K, and includes the dipolar energy. We haven't tested the orbital moments against measurements.", "The remaining notes are on the crystal's structure and ground state.", "r²SCAN can give a metal moments that are too large, or that the real one lacks, and can choose the wrong order."], "structure": {"cell": {"a": 5.357, "c": 3.947}, "sites": [["La", "2e", 0, 0.5, 0.5], ["Mn", "1a", 0, 0, 0], ["Ag", "1c", 0.5, 0.5, 0], ["C", "1b", 0, 0, 0.5]], "relaxed_in": "r²SCAN", "starting_structure": "a calculated one from the Alexandria database"}, "values": {"anisotropy_constant_MJ_per_m3": 0.25, "anisotropy_energy_meV_per_magnetic_atom": 0.18, "easy_axis": "c", "direction_is_clear_of_the_k_point_error": true, "orbital_moments_μB": {"spins along c": {"Mn": -0.006, "Ag": -0.005}, "spins along a": {"Mn": 0.003, "Ag": -0.001}}}, "ground_state": {"method": "r²SCAN", "program": "dft", "energy_above_hull_meV_per_atom": 7, "magnetic_order": "antiferromagnetic"}, "notes_on_the_results": {"notes": ["Spin–orbit coupling is added to the collinear state by second variation. In r²SCAN the spin moments within atomic spheres are Mn ±3.01, Ag ±0.05 μB.", "The easy axis is c. Spins at right angles to it, along a, cost 0.178 meV per magnetic atom more, so K = 0.252 MJ/m³, to within about 0.012 from the k-points and how they are summed.", "In meV per magnetic atom, the energy along a less that along c is made of +0.192 from spin–orbit coupling in second variation with smearing, +0.016 from removing the smearing and −0.030 from the dipolar fields between the atoms (without a sample's shape). Half the change in each element's spin–orbit energy is La +0.330, Mn −0.171, Ag +0.021, C +0.004. That splits what two elements cause together equally between them, and would add up to the first part if second order were exact.", "Orbital moments are means over a site's atoms, projected on orthogonalised (Löwdin) atomic orbitals, in second variation, and positive where parallel to the atom's spin.", "The dipolar part is summed over the spin density of the run without spin–orbit coupling. It leaves out each atom's field on itself, taking an atom to be all the points that lie nearest to it. With touching spheres as the atoms, it would be −0.060 meV per magnetic atom, in place of −0.030.", "In its projected form, r²SCAN sees the spin density only along the direction that is being tested, so a tilt of the spins away from that direction has no exchange field.", "The finest k-mesh has 1,960 points. The directions' energies are summed on it by tetrahedra, which have no smearing but converge more slowly with the k-mesh. The density, the spin and orbital moments and the elements' shares have a Gaussian smearing of 0.1 eV. The PAW data and the cutoff, of 528 eV, are the defaults of the DFT code."]}, "run_times": {"this_property": ["r²SCAN single point (10 atoms, 245 k-points, spin-polarised): 17 s on 4 vCPUs (Intel Xeon).", "NumPy and SciPy, dipolar sum over the spin density: 5 s on 4 vCPUs (Intel Xeon).", "r²SCAN single point with force-theorem magnetic anisotropy, continued from the converged state (10 atoms, 245 k-points, 1,960-point k-mesh for the non-self-consistent bands, spin-polarised): 5.0 min on 4 vCPUs (Intel Xeon).", "Together these used 22 vCPU-minutes."]}}